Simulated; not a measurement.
{"formula": "YRhZn", "space_group": "P-62m", "property": "electric field gradients and quadrupole couplings", "method": {"name": "r²SCAN", "program": "dft", "known_error": "In our tests on 74 crystals, 83 quadrupole couplings of various elements lay typically 10% from the measured ones, and within 25% four times in five, though small ones can be far off."}, "notes": ["The gradients are for atoms at rest. Vzz is the tensor's principal value of largest size. A coupling is the size of eQVzz/h, for the isotope's tabulated quadrupole moment Q (Stone, IAEA, INDC(NDS)-0833, 2021). A site's number counts its element's sites in the structure's order."], "caution": "Some of these results are doubtful; see the notes after them.", "values": {"sites": {"Y": {"Vzz_1e21_V_per_m2": -2.32, "asymmetry": 0.42}, "Rh1": {"Vzz_1e21_V_per_m2": -1.6, "asymmetry": 0.0}, "Rh2": {"Vzz_1e21_V_per_m2": 8.92, "asymmetry": 0.0}, "Zn": {"Vzz_1e21_V_per_m2": -1.87, "asymmetry": 0.8, "Vzz_axis": "at right angles to c", "isotope": "67Zn", "quadrupole_coupling_size_MHz": 5.51, "highest_NQR_line_MHz": 1.51}}}, "structure": {"cell": {"a": 7.076, "c": 3.888}, "sites": [["Y", "3f", 0.4079, 0, 0], ["Rh", "1a", 0, 0, 0], ["Rh", "2d", "1/3", "2/3", 0.5], ["Zn", "3g", 0.7554, 0, 0.5]], "relaxed_in": "r²SCAN", "starting_structure": "a calculated one from the Open Quantum Materials Database"}, "ground_state": {"method": "r²SCAN", "program": "dft", "energy_above_hull_meV_per_atom": 16, "magnetic_order": "none"}, "notes_on_the_results": {"notes": ["At Y, Rh1 and Rh2, a coarser mesh of k-points may change the gradient by up to a quarter, or by 0.04 × 10²¹ V/m² where it is small.", "The remaining notes are on the crystal's structure and ground state.", "The crystal lies 16 meV per atom above another structure of this formula, one from the Materials Project in space group Pnma."]}, "run_times": {"this_property": ["r²SCAN single point with electric field gradients (9 atoms, 3,024 k-points): 35 s on 16 vCPUs (Intel Xeon).", "r²SCAN single point with electric field gradients (9 atoms, 1,296 k-points): 65 s on 4 vCPUs (Intel Xeon).", "Together these used 14 vCPU-minutes."]}}